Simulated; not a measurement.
{"formula": "KTb(C2O4)(SO4)·H2O", "space_group": "P2_1/c", "property": "Bader charges", "method": {"name": "r²SCAN+rVV10, with Bader's analysis of the density", "program": "our DFT code", "known_error": "In our tests on ten compounds of lanthanides with 4f in the core, our DFT code's charge on the lanthanide was 0.03 to 0.08 e higher than VASP's, and no other element's differed by more."}, "notes": ["Sites are numbered by element in the order of the structure's list, and are given only where an element's atoms differ by 0.05 e or more.", "A Bader charge is not an oxidation state: in a salt it's usually smaller, and in an alloy it also counts how the atoms share the space.", "Our own script averages the atoms' charges, and gives any maximum of the density on a bond between two like atoms of a non-metal or metalloid to those atoms.", "The remaining notes are on the crystal's structure and ground state.", "Tb is calculated as trivalent, with its 4f electrons held in the core, so their moment and levels are left out. Its PAW file is pslibrary's, regenerated with an added f projector that was set by agreement with VASP.", "Tb's filled 4f level can really lie above the anions' bands, and narrow the gap greatly.", "The gap in r²SCAN+rVV10 is usually too narrow, unless a real 4f level lies inside it."], "values": {"mean_charges_e": {"K": 0.89, "Tb": 2.34, "H": 0.64, "C": 1.76, "S": 4.11, "O": -1.35}, "charges_of_unlike_sites_e": {"O1": -1.44, "O2": -1.28, "O3": -1.29, "O4": -1.44, "O5": -1.28, "O6": -1.43, "O7": -1.28, "O8": -1.28, "O9": -1.44}, "mean_basin_volumes_Å3": {"K": 19.6, "Tb": 13.2, "H": 1.6, "C": 4.2, "S": 3.5, "O": 15.1}}, "structure": {"cell": {"a": 6.518, "b": 8.475, "c": 14.455, "beta": 112.95}, "sites": [["K", "4e", 0.037, 0.1504, 0.3021], ["Tb", "4e", 0.3302, 0.2441, 0.5854], ["H", "4e", 0.0334, 0.0375, 0.9199], ["H", "4e", 0.2678, 0.0341, 0.9158], ["C", "4e", 0.3659, 0.5338, 0.7327], ["C", "4e", 0.4118, 0.0383, 0.7794], ["S", "4e", 0.2631, 0.6657, 0.0274], ["O", "4e", 0.0541, 0.7432, 0.961], ["O", "4e", 0.175, 0.0938, 0.9434], ["O", "4e", 0.2172, 0.0511, 0.1705], ["O", "4e", 0.2461, 0.006, 0.5027], ["O", "4e", 0.2637, 0.1284, 0.7236], ["O", "4e", 0.3001, 0.6879, 0.1333], ["O", "4e", 0.3479, 0.6088, 0.8037], ["O", "4e", 0.3943, 0.5533, 0.3449], ["O", "4e", 0.4502, 0.7366, 0.0082]], "relaxed_in": "r²SCAN+rVV10", "starting_structure": "a calculated one from the Materials Project"}, "ground_state": {"method": "r²SCAN+rVV10", "program": "our DFT code", "energy_above_hull_meV_per_atom": 15, "magnetic_order_without_4f_moments": "none"}, "run_times": {"this_property": ["Our DFT code, r²SCAN+rVV10 single point with Bader charges (64 atoms, 48 k-points): 72 s on 16 vCPUs (Intel Xeon)."]}}